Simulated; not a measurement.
{"formula": "TiP2Se6", "space_group": "R3", "property": "large polarons", "method": {"name": "r²SCAN+rVV10, by Fröhlich's model and Feynman's solution of it, from the band masses, the Born charges and the vibrations at Γ, with the response to a field in r²SCAN", "program": "dft", "known_error": "In our tests on six simple semiconductors and halides, the electrons' coupling lay within 20% of the value that follows from measurements in five (listed by Devreese, arXiv:cond-mat/0004497) and was half of it in CuCl (whose measured phonon we took from memory), and holes, edges of d or f bands and compounds of Pb, Bi or Po weren't tested."}, "notes": ["Spin–orbit coupling is left out. Where an edge is made of the levels of Se, other than s levels, it can change that carrier's mass severalfold, and the other values change with the mass.", "Masses are in electron masses, at the polar phonons' energy from each band edge, and α is the Fröhlich coupling. The model leaves out short-range forces, which can trap a carrier whatever its α.", "Here k is in the reciprocal vectors of the cell that is given.", "The remaining notes are on the crystal's structure and ground state.", "The gap in r²SCAN+rVV10 is typically 20 to 30% too narrow, by our tests."], "caution": "Some of these results are doubtful; see the notes after them.", "structure": {"cell": {"a": 6.348, "c": 19.896}, "sites": [["Ti", "3a", 0, 0, 0], ["P", "3a", 0, 0, 0.2775], ["P", "3a", 0, 0, 0.3873], ["Se", "9b", 0.0178, 0.3722, 0.7506], ["Se", "9b", 0.0202, 0.6453, 0.5817]], "relaxed_in": "r²SCAN+rVV10", "starting_structure": "a calculated one from the Alexandria database"}, "values": {"electron_frohlich_coupling": 0.98, "electron_polaron_binding_meV": 32, "electron_polaron_mass_m_e": 3.0, "hole_frohlich_coupling": null, "hole_polaron_binding_meV": null, "hole_polaron_mass_m_e": null, "mean_longitudinal_polar_phonon_meV": 32}, "ground_state": {"method": "r²SCAN+rVV10", "program": "dft", "energy_above_hull_meV_per_atom": 0, "magnetic_order": "none"}, "notes_on_the_results": {"notes": ["ε∞ is 8.97 and ε₀ is 12.4, and 1/ε∞ − 1/ε₀, as a mean over directions, is 0.0295. The longitudinal polar modes that screen most lie between 16 and 56 meV. One mean stands for them only roughly.", "Electrons, at a point near k = (0.45, 0.01, 0.15): the conductivity mass is 2.5, and α uses ⟨√m⟩² = 2.5. Summed over the polar modes, α is 0.98, and with a mean phonon of 32 meV the length √(ħ/2mω) is 6.9 Å. The polaron is bound by 31.7 meV, and its mass is 3.0. By direction and band, the masses run from about 1.7 to 5.4 or more, so one mass stands for them only roughly.", "Holes, at a point near k = (0.6, −0.3, 1): the conductivity mass is 1.4, and α uses ⟨√m⟩² = 1.5. Summed over the polar modes, α is 0.74, and with a mean phonon of 32 meV the length √(ħ/2mω) is 9.0 Å. The polaron is bound by 23.8 meV, and its mass is 1.6. With the band's anisotropy, the coupling adds to the polaron's mass, to first order, as α = 0.98 would in a round band. By direction and band, the masses run from about 0.62 to 17 or more, so one mass stands for them only roughly. The band is no ellipsoid, and by a rough estimate its warping could change the polaron's mass by a tenth to a fifth. None of these numbers for the holes counts as a value, since in some directions their band turns back short of the energy at which its mass is fitted, so that the fitted masses jump from one direction to the next.", "Each band within 0.12 eV of an edge is calculated out to 0.4 Å⁻¹ from it, and interpolated smoothly between the calculated directions. The conductivity mass is from the carriers' mean squared speed in those bands, by Boltzmann's weights. Their kT is set to two fifths of the phonons' energy, so that a parabolic band's current would be carried at that energy.", "For the coupling and the range of masses, a band is taken as a parabola in each direction, which understates α and the polaron's mass where it flattens further out. Where it doesn't reach the phonons' energy, the parabola is fitted where it comes nearest to that, and is rough. In the coupling, a split-off band counts by its Boltzmann factor at 300 K, or is left out if it's over 0.04 eV away and flat in some direction. A polaron's mass is the conductivity mass times the factor that Feynman's whole solution gives for the ellipsoid that best fits its band.", "With so narrow a calculated gap, ε∞ and a light band's mass can be far off, and the polarons' values with them."]}, "run_times": {"this_property": ["r²SCAN+rVV10 finite-difference Γ-point phonons with their ground state (9 atoms, 100 k-points): 85 s on 16 vCPUs (AMD EPYC).", "r²SCAN DFPT permittivity and Born charges with their ground state (9 atoms, 100 k-points, further k-points of its own for the field's response): 24 s on 16 vCPUs (AMD EPYC).", "r²SCAN+rVV10 single point with band energies, 2 runs (9 atoms, 50 k-points, bands at 393 k-points): 23 to 27 s each on 16 vCPUs (AMD EPYC).", "r²SCAN+rVV10 single point with band energies, 2 runs (9 atoms, 50 k-points, bands at 1 k-point): 9 to 10 s each on 4 vCPUs (AMD EPYC).", "Together these used 44 vCPU-minutes."]}}